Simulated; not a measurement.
{"formula": "Ir2PdZn8", "space_group": "Cmmm", "property": "orbital make-up of the electronic states", "method": {"name": "r²SCAN, with Löwdin's projections of the states", "program": "our DFT code", "known_error": "In our tests on 61 crystals, our DFT code and VASP agreed within 0.05 eV on a centre and 1 point on a share nine times in ten, but another choice of orbitals often changes a share by 10 to 60% of itself, and typically moves a centre by 0.1 eV, or by 0.3 for an early metal's d and 0.7 for a metal's p."}, "notes": ["Our DFT code projects the states on free atoms' orbitals, made orthogonal by Löwdin's method, and our own script averages over energy, so counts and shares are approximate.", "A shell's centre is the mean energy of the middle 80% of its filled states, over all its element's atoms, and its marks are the means around their 10% and 90% points. Its count includes its share of the bonds, so a formally empty shell has one too.", "In our tests against measurement (in arXiv:1505.05245 and arXiv:2007.11150), r²SCAN put the d states of Zn and Cd 1.6 to 3.2 eV too high.", "Energies are from the Fermi level, and states are counted down to −12 eV, or −17 for Zn 3d. A shell may have gaps between its marks, so its centre is a mean and needn't be a level. Weight in a distant band can pull a mark far out, and the centre too.", "Densities of states are of both spins, and are converged to about 5%, except beside narrow peaks and in dips. Those at the Fermi level are averaged over about 0.1 eV, so beside a steep edge they take in its tail.", "These states are calculated without spin–orbit coupling, which would split Ir 5d."], "caution": "Some of these results are doubtful; see the notes after them.", "structure": {"cell": {"a": 7.775, "b": 10.127, "c": 4.144}, "sites": [["Ir", "4i", 0, 0.1258, 0], ["Pd", "2c", 0.5, 0, 0.5], ["Zn", "4h", 0.1685, 0, 0.5], ["Zn", "4j", 0, 0.2542, 0.5], ["Zn", "8p", 0.1666, 0.3651, 0]], "relaxed_in": "r²SCAN", "starting_structure": "a calculated one from the Alexandria database"}, "values": {"filled_shells": {"Ir 5d": {"electrons_per_atom": 8.6, "centre_eV": -2.85, "lower_mark_eV": -5.7, "upper_mark_eV": -1.0}, "Pd 4d": {"electrons_per_atom": 9.6, "centre_eV": -3.45, "lower_mark_eV": -5.6, "upper_mark_eV": -2.2}, "Zn 3d": {"electrons_per_atom": 10.0, "centre_eV": -7.48, "lower_mark_eV": -8.0, "upper_mark_eV": -6.9}}, "states_at_the_fermi_level_per_eV_per_atom": 0.38, "mean_states_per_eV_per_atom_in_ranges_from_the_fermi_level": {"−1.5 to 0 eV": 0.42, "−0.3 to 0 eV": 0.42, "0 to 0.3 eV": 0.34, "0 to 1.5 eV": 0.3}, "shares_at_the_fermi_level_percent": {"Ir 5d": 33, "Pd 4d": 3, "Zn 3d": 2, "the rest": 62}, "states_at_the_fermi_level_per_eV_per_atom_of_its_element": {"Ir 5d": 0.68, "Pd 4d": 0.13, "Zn 3d": 0.01}}, "ground_state": {"method": "r²SCAN", "program": "our DFT code", "energy_above_hull_meV_per_atom": 95, "magnetic_order": "none"}, "notes_on_the_results": {"notes": ["Within 1.5 eV of the Fermi level the density of states, per eV and atom and averaged over about 0.1 eV, is highest (0.55) at −1.15 eV. Within 1.5 eV of the Fermi level it is lowest (0.26) at +0.75 eV.", "The rest of the states lies in shells that aren't named, such as most elements' outer s, or in no orbital, as between the atoms. At the Fermi level it is so large that the named shells are a poor description. Most metals' empty p shells aren't projected on, so their neighbours' counts and shares take in part of that weight."]}, "run_times": {"this_property": ["Our DFT code, r²SCAN single point with density of states (11 atoms, 324 k-points, 1,936-point k-mesh for the density of states): 39 s on 16 vCPUs (Intel Xeon)."]}}